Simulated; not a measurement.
{"step": "H2* → 2 H*", "face": "Ni(111)", "about": "Part of a network of reactions for the thermal atomic layer deposition of Ni on itself. The slab was cut from the crystal at rev-vdW-DF2's lattice (a = 3.497 Å), and is 6.1 Å thick, with its lowest 50% of atoms held. It's a magnet in rev-vdW-DF2, with up to 0.7 μB on an atom, and the learned potentials that proposed its structures take no spin. In rev-vdW-DF2's tests of this slab with Cl, CO and an adatom, a finer k-mesh than the energies' moved an energy of adsorption by up to 0.01 eV (0.8%), a wider cell (where the site was the same) by 0.007 eV (0.4%), and more held layers by 0.01 eV (0.6%), where the percentages are of those energies' mean size. r²SCAN+rVV10 makes the clean slab a stronger magnet than rev-vdW-DF2 does (0.81 μB an atom against 0.65), and can stand apart on it: counted from CH₄ and H₂, it puts a C atom 0.48 eV higher, against at most 0.13 on the pure metals without spin.", "method": "Plane-wave PAW DFT in our DFT code. rev-vdW-DF2 made the structures and vibrations, from starts that learned potentials proposed, and r²SCAN+rVV10, optB88-vdW and RPBE are single points on those structures. optB88-vdW is close kin to rev-vdW-DF2, so their agreement shows little, and RPBE has no dispersion, so it binds large fragments too weakly. A star marks what is adsorbed. Each fragment is alone in its cell on a clean face, where a film that grows is crowded and rough. Energies are electronic, with no zero-point energy unless they say so. The slab is Ni64, with its lowest 32 atoms held, in a cell of 0.85 nm² by 20 Å, with a dipole correction. Its k-mesh is 2×2 shifted for structures and 3×3 shifted for energies, which are extrapolated from a Gaussian smearing of 0.2 eV. Each energy had a search for lower electronic states. rev-vdW-DF2's also tested for a magnet, and the other methods have spin only where it found one. Wavenumbers are with the slab held still, so by the reduced mass the stretch of a bond to one of its atoms is too low, by up to about half where that atom is much the lighter. Reactants and products are each at their lowest found, and apart, from runs that aren't among those timed here. For a metal complex that any cycle doses, a whole silane, H2, O2, O3 and N2O, that is only among the forms in which it lands from the gas. Free molecules and solids were relaxed in rev-vdW-DF2 too, in cells and meshes of their own, and each method has one cutoff for them and the slab. Atoms count as bonded within 1.22 times the sum of their covalent radii plus 0.1 Å, and hollows of different stacking aren't told apart.", "search": "The learned potential PET-MAD began 18 scans and 40 guesses with the bonds half made, and refined the lowest, which it also tried at 24 other places. Another learned potential climbed from 32 copies of the lowest tops. DFT tried 3 of the lowest paths, and a lower one may exist. Moves between sites and conformers are taken to be faster than the step. One calculator jumped between all these structures, which is the likely cause of any warning on its trajectory's energy.", "known_errors": ["Against 15 barriers of small molecules on Ru, Rh, Ir and NiAl, derived from measurements (three are those of functionals that match molecular beams, one of them RPBE), the mean absolute error was 0.41 eV (46% of the mean size) in rev-vdW-DF2, 0.50 (55%) in r²SCAN+rVV10, 0.35 (39%) in optB88-vdW and 0.16 (18%) in RPBE. On average rev-vdW-DF2 put the 7 from the gas 0.56 eV (77%) too low, the 5 splittings on the surface 0.29 eV (31%) too low and the 3 recombinations 0.28 eV (22%) too high. In rev-vdW-DF2, 29 differences between them of over 0.2 eV (0.87 on average) were 58% off, and 86% had the right sign. So rev-vdW-DF2 missed our pass mark (0.2 eV and 25%, with differences under 50% off and 85% right in sign). RPBE met it. Trends between faces are barely tested. No measured case had a halogen, a precursor or a large ligand, or was on Mo or a silicide.", "A random 162 steps were searched again on PET-MAD alone, about three times as hard and from another seed. In rev-vdW-DF2 its top was over 0.1 eV lower (about 14% of a typical barrier) in 24, and that much higher in 11. Only 10 of the lower ones were converged saddles that lead to the products, and those were at most 0.5 eV lower.", "As a test of the program alone, VASP made r²SCAN+rVV10 single points on the same structures for 1099 steps of smaller fragments without spin. Its barriers differed from our DFT code's by a mean 0.004 eV (0.6% of their mean size), and by at most 0.03."], "outcome": "The top is a saddle that was converged on DFT's forces, with a negative curvature along its mode. DFT relaxations from its two sides gave the structures before and after it. Those could stop at 0.05 eV/Å, so either may be a shelf and no true minimum.", "top_above_the_reactants_eV": {"rev-vdW-DF2": 0.07, "r²SCAN+rVV10": 0.07, "optB88-vdW": 0.1, "RPBE": 0.09, "range": "0.03 eV, of values near zero (0.03 eV without RPBE)"}, "top_above_the_free_molecule_eV": {"rev-vdW-DF2": -0.19, "r²SCAN+rVV10": -0.28, "optB88-vdW": -0.09, "RPBE": 0.09, "range": "0.37 eV, 228% of their mean size (0.19 eV without RPBE)", "signs": "differ, but only by RPBE's"}, "reaction_energy_eV": {"rev-vdW-DF2": -0.82, "r²SCAN+rVV10": -0.85, "optB88-vdW": -0.79, "RPBE": -0.76, "range": "0.09 eV, 11% of their mean size (0.06 eV without RPBE)", "signs": "agree"}, "rates": {"about": "By transition-state theory, at kT/h over the highest in free energy of the top and the two sides, with no tunnelling, diffusion or count of equivalent paths. Where two fragments meet, a constant is per site, and is to be multiplied by both coverages. The adsorbate's atoms vibrate harmonically on a rigid slab, with imaginary modes and those under 50 cm⁻¹ raised to that, which understates the entropy of what is loosely bound.", "°C": [200, 300, 400], "forward": {"rev-vdW-DF2_zero_point_change_to_the_top_eV": -0.1, "rev-vdW-DF2_prefactor_over_the_top_at_300_°C_per_s": "8.9e+12", "log10_rate_constant_per_s": {"rev-vdW-DF2": [13.0, 13.1, 13.1], "r²SCAN+rVV10": [13.0, 13.1, 13.1], "optB88-vdW": [12.8, 12.9, 12.9], "RPBE": [12.9, 13.0, 13.0], "range": [0.2, 0.2, 0.2], "range_without_RPBE": [0.2, 0.2, 0.2]}}, "backward": {"rev-vdW-DF2_zero_point_change_to_the_top_eV": -0.09, "rev-vdW-DF2_prefactor_over_the_top_at_300_°C_per_s": "1.1e+14", "log10_rate_constant_per_s": {"rev-vdW-DF2": [5.2, 6.9, 8.1], "r²SCAN+rVV10": [4.8, 6.6, 7.9], "optB88-vdW": [5.3, 7.0, 8.2], "RPBE": [5.8, 7.3, 8.5], "range": [1.0, 0.7, 0.6], "range_without_RPBE": [0.5, 0.4, 0.3]}}, "from_the_gas": {"about": "Of an ideal gas that is trapped at every collision, and then either leaves or takes this step, on 15 sites a nm².", "collisions_per_site_and_s_at_10_Pa": [57000.0, 52000.0, 48000.0], "log10_chance_per_collision": {"rev-vdW-DF2": [0.0, -0.1, -0.1], "r²SCAN+rVV10": [0.0, 0.0, 0.0], "optB88-vdW": [-0.2, -0.2, -0.3], "RPBE": [-1.6, -1.4, -1.3], "range": [1.6, 1.4, 1.3], "range_without_RPBE": [0.2, 0.2, 0.3]}}}, "in_rev-vdW-DF2": {"apart": {"H2*": "H to 1 Ni (×2)", "H*": "H to 3 Ni"}, "along_the_path": {"before": {"eV_against_the_top_on_the_structures_mesh": -0.07, "parting_H1–H2_Å": 0.88, "bonded": "H to 1 Ni (×2)"}, "top": {"eV_against_the_top_on_the_structures_mesh": 0.0, "parting_H1–H2_Å": 1.13, "bonded": "H to 1 Ni (×2)"}, "after": {"eV_against_the_top_on_the_structures_mesh": -0.91, "parting_H1–H2_Å": 2.89, "bonded": "H to 3 Ni (×2)"}}, "at_the_top": {"bonds_to_the_slab_Å": {"H1–Ni(s)": [1.54], "H2–Ni(s)": [1.5]}, "bader_charge_e": -0.1, "bader_charges_e": {"H1": -0.06, "H2": -0.04}, "work_function_eV": {"clean": 5.33, "with_it": 5.19}, "d_band_centre_of_the_bonded_atoms_when_clean_eV": -1.46, "moment_of_the_cell_μB": {"clean": 41.45, "with_it": 40.94}, "largest_move_of_a_slab_atom_Å": 0.08, "wavenumbers_cm-1": "769i 110 226 351 1663 1869", "structure_Å": "H1 0.00 0.00 1.24; H2 -0.26 -1.04 1.58; Ni(s) -0.24 -0.99 0.08"}}, "doubts": ["Some of these results are doubtful; see the notes after them."], "notes_on_the_results": {"doubts": ["On PET-MAD the molecule broke as it landed in 10 of 40 tries, so it probably also has a faster way to split than this one."]}, "run_times": ["a search for a fragment's poses with the learned potential PET-MAD (66 atoms): 168 s on 16 vCPUs (Intel Xeon).", "a search for a step's saddles with the learned potential PET-MAD (66 atoms): 894 s on 16 vCPUs (Intel Xeon).", "rev-vdW-DF2 search for a saddle and its ends in our DFT code, with the learned potential PET-MAD choosing the steps, 2 runs (66 atoms): 652 to 975 s each on 16 vCPUs (AMD EPYC).", "rev-vdW-DF2 relaxation of a slab in our DFT code (64 atoms): 78 s on 16 vCPUs (AMD EPYC).", "rev-vdW-DF2 single point on a slab in our DFT code, with a search for lower electronic states, 3 runs (64 to 66 atoms): 79 to 169 s each on 16 vCPUs (AMD EPYC).", "r²SCAN+rVV10 single point on a slab in our DFT code, with a search for lower electronic states, 2 runs (64 to 66 atoms): 303 to 846 s each on 16 vCPUs (AMD EPYC, Intel Xeon).", "optB88-vdW single point on a slab in our DFT code, with a search for lower electronic states, 2 runs (64 to 66 atoms): 140 to 220 s each on 16 vCPUs (AMD EPYC).", "RPBE single point on a slab in our DFT code, with a search for lower electronic states, 2 runs (64 to 66 atoms): 126 to 141 s each on 16 vCPUs (AMD EPYC, Intel Xeon).", "searches for saddles and their ends with a learned potential, and not DFT (66 atoms): 7 s on one shared H100.", "rev-vdW-DF2 force constants of an adsorbate by finite differences in our DFT code (66 atoms): 200 s on 16 vCPUs (AMD EPYC)."]}